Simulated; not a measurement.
{"formula": "Cs3SbTe4", "space_group": "I-43m", "property": "band gap", "method": {"name": "HSE06, without phonons or spin–orbit coupling, but for the values that name the coupling", "program": "dft", "known_error": "In our tests on 150 semiconductors to which it gave 1 to 4 eV, HSE06 missed the measured gap by 0.3 eV on average, and was up to about 1 eV too narrow in ionic ones."}, "notes": ["The change that spin–orbit coupling makes to the gap is from HSE06 made self-consistent with it.", "In our tests on 16 gaps under 4 eV, HSE06 with the coupling was 0.2 eV narrower than measured on average, and it can be 1 eV narrower in an ionic crystal."], "values": {"band_gap_eV": 1.54, "gap_type": "direct", "valence_top_at": "H", "conduction_bottom_at": "H", "least_direct_gap_eV": 1.54, "band_gap_with_spin_orbit_eV": 1.35, "gap_type_with_spin_orbit": "indirect", "least_direct_gap_with_spin_orbit_eV": 1.47}, "structure": {"cell": {"a": 9.061}, "sites": [["Cs", "6b", 0, 0.5, 0.5], ["Sb", "2a", 0, 0, 0], ["Te", "8c", 0.1752, 0.1752, 0.1752]], "relaxed_in": "r²SCAN+rVV10", "starting_structure": "a calculated one from the Alexandria database"}, "ground_state": {"method": "r²SCAN+rVV10", "program": "dft", "energy_above_hull_meV_per_atom": 37, "band_gap_eV": 1.01, "band_gap_with_spin_orbit_eV": 0.89, "magnetic_order": "none"}, "run_times": {"this_property": ["HSE06 single point (8 atoms, 4×4×4 k-mesh): 12 s on 16 vCPUs (AMD EPYC).", "HSE06 single point with band energies (8 atoms, 3×3×3 k-mesh, bands at 1 k-point): 14 s on 16 vCPUs (Intel Xeon).", "HSE06+SOC single point with band energies (8 atoms, 3×3×3 k-mesh, bands at 1 k-point): 43 s on 32 vCPUs (AMD EPYC).", "Together these used 30 vCPU-minutes."]}}